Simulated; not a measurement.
{"formula": "Zn2MnTaO6", "space_group": "P1", "property": "electric field gradients and quadrupole couplings", "method": {"name": "r²SCAN+U (U = 1.7 eV on Mn)", "program": "dft", "known_error": "In our tests on 74 crystals, none a known magnet or with a U, 83 quadrupole couplings lay typically 10% from the measured ones, but small ones can be far off, and in four salts with nearly degenerate d orbitals Fe's Mössbauer splittings were mostly 1.6 to 3 times too large."}, "notes": ["The gradients are for atoms at rest. Vzz is the tensor's principal value of largest size. A coupling is the size of eQVzz/h, for the isotope's tabulated quadrupole moment Q (Stone, IAEA, INDC(NDS)-0833, 2021). A site's number counts its element's sites in the structure's order.", "Spin–orbit coupling is left out, which can move the gradients at and beside Ta. In our tests it moved some heavy elements' by next to nothing, and Bi's in Bi₂Se₃ by over half.", "The gradients are those of the magnetic state, whose order, uneven filling of the orbitals or slight distortion can give a site a gradient or an asymmetry that the structure's symmetry forbids. Where it makes a site's atoms differ, the largest is given. An NQR line leaves out the hyperfine field of that order, which would split it.", "The remaining notes are on the crystal's structure and ground state.", "In our tests on oxides, the gap in r²SCAN with a U missed measured ones by 0.5 eV on average, and was about as often too wide as too narrow.", "r²SCAN+U can choose the wrong magnetic order, or give one to a crystal that really has none."], "caution": "Some of these results are doubtful; see the notes after them.", "structure": {"cell": {"a": 5.063, "b": 5.193, "c": 5.382, "alpha": 63.14, "beta": 89.75, "gamma": 61.9}, "sites": [["Zn", "1a", 0, 0, 0], ["Zn", "1a", 0.499, 0.017, 0.459], ["Mn", "1a", 0.7733, 0.4603, 0.3181], ["Ta", "1a", 0.2698, 0.4644, 0.8115], ["O", "1a", 0.0275, 0.5798, 0.0883], ["O", "1a", 0.1905, 0.9177, 0.6325], ["O", "1a", 0.3734, 0.9916, 0.0978], ["O", "1a", 0.5442, 0.3076, 0.587], ["O", "1a", 0.6637, 0.2978, 0.1038], ["O", "1a", 0.8992, 0.5745, 0.58]], "relaxed_in": "r²SCAN+U (U = 1.7 eV on Mn)", "starting_structure": "a calculated one from the Alexandria database"}, "values": {"sites": {"Zn1": {"Vzz_1e21_V_per_m2": 9.79, "asymmetry": 0.25, "isotope": "67Zn", "quadrupole_coupling_size_MHz": 28.9, "highest_NQR_line_MHz": 8.56}, "Zn2": {"Vzz_1e21_V_per_m2": 4.94, "asymmetry": 0.2, "isotope": "67Zn", "quadrupole_coupling_size_MHz": 14.6, "highest_NQR_line_MHz": 4.33}, "Mn": {"Vzz_1e21_V_per_m2": -2.35, "asymmetry": 0.27, "Vzz_axis": "at 84° to its shortest bond (to O)", "isotope": "55Mn", "quadrupole_coupling_size_MHz": 18.7, "highest_NQR_line_MHz": 5.54}, "Ta": {"Vzz_1e21_V_per_m2": -15.7, "asymmetry": 0.21, "isotope": "181Ta", "quadrupole_coupling_size_MHz": 1207, "highest_NQR_line_MHz": 257}, "O1": {"Vzz_1e21_V_per_m2": 4.89, "asymmetry": 0.95, "isotope": "17O", "quadrupole_coupling_size_MHz": 3.03, "highest_NQR_line_MHz": 0.807}, "O2": {"Vzz_1e21_V_per_m2": 3.39, "asymmetry": 0.86, "isotope": "17O", "quadrupole_coupling_size_MHz": 2.1, "highest_NQR_line_MHz": 0.567}, "O3": {"Vzz_1e21_V_per_m2": -3.09, "asymmetry": 0.94, "isotope": "17O", "quadrupole_coupling_size_MHz": 1.91, "highest_NQR_line_MHz": 0.512}, "O4": {"Vzz_1e21_V_per_m2": -3.48, "asymmetry": 0.61, "isotope": "17O", "quadrupole_coupling_size_MHz": 2.15, "highest_NQR_line_MHz": 0.608}, "O5": {"Vzz_1e21_V_per_m2": -4.97, "asymmetry": 0.89, "isotope": "17O", "quadrupole_coupling_size_MHz": 3.08, "highest_NQR_line_MHz": 0.829}, "O6": {"Vzz_1e21_V_per_m2": -4.25, "asymmetry": 0.43, "isotope": "17O", "quadrupole_coupling_size_MHz": 2.63, "highest_NQR_line_MHz": 0.763}}}, "ground_state": {"method": "r²SCAN+U", "program": "dft", "energy_above_hull_meV_per_atom": 56, "magnetic_order": "antiferromagnetic"}, "notes_on_the_results": {"notes": ["By Löwdin's projections, Mn's d orbitals hold 5.00 electrons, and dxy + dx²−y² − (dxz + dyz)/2 − dz² is −0.40, with z along the axis of Vzz. These counts move charge from anions to cations, so they compare only between sites with like neighbours, and to about 0.03 electron. A positive imbalance makes Vzz more positive, but uneven p orbitals, which aren't counted, often outweigh it.", "Where the asymmetry is near 1, Vzz's sign and axis say little.", "The remaining notes are on the crystal's structure and ground state.", "The electrons with a U may settle in several states, and this is the lowest that a search found in this cell."]}, "run_times": {"this_property": ["r²SCAN+U single point with electric field gradients (20 atoms, 192 k-points, spin-polarised): 50 s on 16 vCPUs (AMD EPYC).", "r²SCAN+U single point (20 atoms, 192 k-points, spin-polarised): 62 s on 16 vCPUs (AMD EPYC).", "Together these used 30 vCPU-minutes."]}}